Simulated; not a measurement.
{"formula": "Ga3AlP4", "space_group": "I-42m", "property": "point defect", "of": {"defect": "P on Al's site"}, "method": {"name": "r²SCAN supercell at one k-point, searched from several starting structures in PBEsol, corrected for its size, and set against HSE06's band edges", "program": "VASP 6.6.1, with our DFT code for the band edges and the permittivity, and pydefect 0.10.1 for the correction", "known_error": "This sort of defect wasn't checked systematically, but donors' levels deeper than 0.1 eV were 0.4 eV from measured ones on average, and anion vacancies' 0.6 eV; formation energies were 0.5 eV off for Schottky and Frenkel pairs, nearly all in halides, and a like calculation of neutral oxygen vacancies was 0.8 eV off."}, "notes": ["Only the nearest neighbours are listed, so longer bonds may be left out.", "The remaining notes are on the crystal's structure and ground state.", "The gap in r²SCAN is typically 20 to 30% too narrow, by our tests."], "caution": "Some of these results are doubtful; see the notes after them.", "values": {"host_band_gap_eV": 2.29, "stable_charges": [2, 1, 0, -1], "transition_levels": [{"charges": "+2/+1", "above_valence_band_eV": 1.09, "below_conduction_band_eV": 1.19}, {"charges": "+1/0", "above_valence_band_eV": 1.39, "below_conduction_band_eV": 0.89}, {"charges": "0/-1", "above_valence_band_eV": 2.02, "below_conduction_band_eV": 0.27}], "formation_energy_with_fermi_level_at_valence_band_top_eV": {"+2": -0.41, "+1": 0.68, "0": 2.07, "-1": 4.09, "-2": 6.56, "-3": 9.66}, "formation_energy_with_fermi_level_in_mid_gap_eV": 1.82, "growth_for_these_energies": {"favours_the_defect": "most", "chemical_potentials_from_elements_at_0_K_eV": {"P": 0.0, "Al": -1.49}, "in_equilibrium_with": ["elemental P", "solid AlP from the Materials Project"]}, "opposite_growth": {"chemical_potentials_from_elements_at_0_K_eV": {"P": -1.05, "Al": -0.44}, "in_equilibrium_with": ["elemental Ga", "solid AlP from the Materials Project", "solid GaP from the Materials Project"], "adds_to_formation_energy_eV": 2.1}, "unpaired_electrons": {"+2": 0, "+1": 1, "0": 0, "-1": 1}, "capture_of_a_carrier": {"charge_before": 2, "captures": "electron", "zero_phonon_line_eV": 1.19, "relaxation_energy_eV": 0.27, "mean_phonon_energy_meV": 34, "huang_rhys_factor": 8.1, "classical_barrier_to_nonradiative_capture_eV": 0.78, "emission_peak_if_radiative_eV": 0.92, "emission_width_at_300_K_eV": 0.3}}, "structure": {"cell": {"a": 5.459, "c": 10.918}, "sites": [["Ga", "2a", 0, 0, 0], ["Ga", "4d", 0, 0.5, 0.25], ["Al", "2b", 0, 0, 0.5], ["P", "8i", 0.2503, 0.2503, 0.375]], "relaxed_in": "r²SCAN", "starting_structure": "a calculated one from the Alexandria database"}, "ground_state": {"method": "r²SCAN", "program": "our DFT code", "energy_above_hull_meV_per_atom": 3, "magnetic_order": "none"}, "notes_on_the_results": {"notes": ["Charges from +2 to −4 were calculated, in a supercell of 48 atoms whose images lie 10.2 Å apart. There, at one mean-value k-point, away from Γ, VASP relaxed 26 defect structures with PBEsol, and then, with r²SCAN, the best at each charge that the defect held. A relaxation stops, often at its first step in the second functional, once it is predicted to gain under 4 meV more in the first or 8 meV in the second, and that gain is counted. One that runs out of steps may have up to 50 meV left. The size correction (after Kumagai and Oba) uses a static permittivity of 10.9.", "Aligned by the mean electrostatic potential, HSE06's valence-band top lies 0.27 eV below r²SCAN's, and its conduction-band bottom 0.12 eV above r²SCAN's, whose gap is 1.89 eV with the supercell's settings. Unless it is said below, a deep level stays put while those edges move, so its depth changes by that edge's shift.", "At a charge of +2, it has 4 P at 2.25 Å, where Al had 4 P at 2.37 Å. At a charge of +1, with one unpaired electron and 66% of the atoms' spin on three P, it has 4 P at 2.28 to 2.35 Å, where Al had 4 P at 2.37 Å. At a charge of 0, it has 3 P at 2.23 Å, where Al had 4 P at 2.37 Å (of which 1 P is now 3.45 Å away), and lies 1.2 Å off the site. At a charge of −1, with one unpaired electron and 60% of the atoms' spin on two P, it has 3 P at 2.24 to 2.36 Å, where Al had 4 P at 2.37 Å (of which 1 P is now 3.27 Å away), and lies 1.0 Å off the site.", "At a charge of −2 it or the atoms near it can rearrange, but the best such structure that was found misses being stable by 0.18 eV where it comes nearest: it has 2 P at 2.12 Å, where Al had 4 P at 2.37 Å (of which 2 P are now 2.77 to 3.60 Å away), and lies 1.5 Å off the site.", "These energies put the crystal 3 meV per atom above its competing phases of other formulas, which is within the functional's error, so it is taken as level with them, which narrows the chemical potentials' range or fixes them.", "At a charge of +2 the defect can capture an electron from the conduction-band bottom, which frees 1.19 eV. The atoms then move, by 1.8 amu^½ Å in mass-weighted distance, and give 0.27 eV to phonons, so the emission peaks at 0.92 eV. Of that relaxation, 0.04 eV is the correction for the cell's size, mostly for the ions' polarisation beyond it. The motion and its forces are only those within the cell. By the forces that set off that motion, the phonons' mean energy is 34 meV, and so the Huang–Rhys factor is 8.1. That makes the band 0.23 eV wide at half its height in the cold, and 0.30 eV at 300 K. The two states' parabolas cross 0.78 eV up, which is the classical barrier to capture without light. Any error in HSE06's gap passes into these energies. Stiff modes rule the phonons' mean energy, so the Huang–Rhys factor is a lower bound. In our tests in GaN, this method's emission peaks were 0.15 to 0.9 eV too low.", "With the Fermi level at the valence-band top, the formation energy is 12.81 eV at a charge of −4. By these runs that charge is never stable, and in a larger cell the defect may not keep it.", "With the Fermi level less than 0.21 eV above the valence-band top its energy is below zero, so it would form until it had pushed the Fermi level back."]}, "run_times": {"this_property": ["Our DFT code, r²SCAN single point (8 atoms, 75 k-points): 3 s on 4 vCPUs (AMD EPYC 9R45).", "Our DFT code, HSE06 single point with band energies (8 atoms, 75 k-points, bands at 3 k-points): 34 s on 16 vCPUs (AMD EPYC).", "Our DFT code, r²SCAN single point with band energies (8 atoms, 147 k-points, bands at 4 k-points): 13 s on 4 vCPUs (Intel Xeon Platinum 8259CL).", "Our DFT code, r²SCAN DFPT Γ-point phonons, permittivity and Born charges with their ground state (8 atoms, 5×5×5 k-mesh, further k-points of its own for the field's response): 97 s on 4 vCPUs (Intel Xeon Platinum 8259CL).", "pydefect, finite-size charge corrections, 31 runs: 2 to 3 s each on 4 vCPUs (AMD EPYC), summing to 65 s.", "Its runs, timed or not, include those on the perfect crystal, and any on an element, but not those behind its hull of competing phases."]}}